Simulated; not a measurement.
{"formula": "Ba2SnS3F2", "space_group": "Pnma", "property": "surface energy and band edges", "of": {"face": "(0 0 1)", "termination": "2 S, with half a plane of Ba at 0.12 Å and S at 0.37 Å beneath it as cut"}, "method": {"name": "r²SCAN on a slab, with HSE06 for the band edges that are marked so", "program": "dft", "known_error": "In our tests on ten faces, ionisation energies were on average 0.4 eV off in HSE06 and 0.8 in r²SCAN, and up to 1.1 and 1.7 too low (MgO), and seven faces' affinities 0.3 and 0.4 eV off on average, and up to 0.9 and 1.2; the surface energy is untested."}, "notes": ["The band edges are the crystal's own, and leave out the face's states in the gap.", "The cut isn't flat, but goes round some atoms.", "The cut breaks 6.6 Ba–F (2.67 to 2.68 Å) and 6.6 Ba–S (3.31 Å) bonds per nm², for the two new faces together.", "The slab is bare and stoichiometric. A learned potential (PET-OMat) chose its cut and starting positions, from which r²SCAN relaxed it, with its middle held. A reconstruction may have been missed.", "The values leave out spin–orbit coupling.", "The remaining notes are on the crystal's structure and ground state.", "The gap in r²SCAN is typically 20 to 30% too narrow, by our tests."], "structure": {"cell": {"a": 6.255, "b": 19.333, "c": 6.361}, "sites": [["Ba", "8d", 0.247, 0.076, -0.0025], ["Sn", "4c", 0.3431, 0.25, 0.5838], ["S", "4c", 0.2368, 0.25, 0.9584], ["S", "8d", 0.2568, 0.6373, -0.0159], ["F", "8d", 0.0009, 0.4993, 0.2528]], "relaxed_in": "r²SCAN", "starting_structure": "a measured one from the Crystallography Open Database", "slab": {"atoms": 96, "thickness_A": 19.1, "surface_cell": {"a": 6.26, "b": 19.33, "gamma": 90.0}}}, "values": {"surface_energy_J_per_m2": 0.41, "ionisation_energy_eV": 5.07, "electron_affinity_eV": 2.28, "ionisation_energy_hse06_eV": 5.48, "electron_affinity_hse06_eV": 2.02, "gap_at_face_eV": 2.68, "filled_surface_states_above_valence_top_eV": 0.11, "tensile_surface_stress_averaged_over_directions_N_per_m": 0.1, "outer_atoms_move_out_from_slab_middle_A": {"S": 0.14}}, "ground_state": {"method": "r²SCAN", "program": "dft", "energy_above_hull_meV_per_atom": 0, "magnetic_order": "none"}, "run_times": {"this_property": ["The learned potential PET-OMat, first guess at the structure, which DFT may not use (32 atoms): 8 s on 4 vCPUs (AMD EPYC).", "The learned potential PET-OMat, screening and relaxations of candidate slabs, 3 runs (at most 128 atoms): from 93 s (1 face) to 7.3 min (13 faces) on 16 vCPUs (AMD EPYC), summing to 12 min.", "r²SCAN relaxation in a fixed cell, 8 runs (cell with vacuum): from 27 s (64 atoms, 3 k-points, 5 steps) to 3.4 min (160 atoms, 2 k-points, 8 steps) on 16 vCPUs (AMD EPYC), summing to 9.6 min.", "r²SCAN single point, 12 runs (cell with vacuum): from 18 s (64 atoms, 2 k-points) to 2.3 min (160 atoms, 3 k-points) on 16 vCPUs (AMD EPYC), summing to 11 min.", "r²SCAN single point, 3 runs (32 atoms): from 20 s (16 k-points) to 42 s (32 k-points) on 4 vCPUs (AMD EPYC), summing to 84 s.", "r²SCAN single point with band energies, 4 runs (cell with vacuum): from 99 s (96 atoms, 4 k-points, bands at 10 k-points) to 6.5 min (160 atoms, 3 k-points, bands at 11 k-points) on 16 vCPUs (AMD EPYC), summing to 15 min.", "r²SCAN single point with band energies (32 atoms, 12 k-points, bands at 1 k-point): 22 s on 4 vCPUs (AMD EPYC).", "HSE06 single point with band energies (32 atoms, 12 k-points, bands at 2 k-points): 28 s on 32 vCPUs (AMD EPYC).", "HSE06 single point, 4 runs (2 k-points, cell with vacuum): from 79 s (64 atoms) to 6.0 min (96 atoms) on 16 vCPUs, summing to 14 min.", "Together these used 17 vCPU-hours.", "These runs were for 4 cuts of its faces together."]}}